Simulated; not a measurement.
{"property": "binding energies and charge levels of a defect pair", "host": "monoclinic ZrO₂", "formula": "ZrO2", "space_group": "P2_1/c", "defect": "F on a site of O next to Ga on a site of Zr", "symbol": "F_O–Ga_Zr", "method": "The defects' values and the gaps are calculated by DFT, and not measured. The main ones are the hybrid HSE06's, with PBE0's and r²SCAN's beside them where those were obtained. The program is the DFT code, a plane-wave PAW code, at 420 eV, with one mean-value k-point in each supercell. In every functional the cell is held at r²SCAN's lattice, and the host's sites and the distances between them are r²SCAN's. At each charge r²SCAN relaxed many starts in the small cell (sites, bonds made or broken, spins and random moves), and the best of those in the main cell. HSE06 then relaxed the best few at the charges that might be stable, with further starts where a carrier might settle on one atom. PBE0, whose gap is wider, relaxed HSE06's lowest states again. Charged cells have Kumagai and Oba's correction (Phys. Rev. B 89, 195205), by our own code, with the static permittivity. Band edges are the perfect crystal's in the same functional, a hybrid's from a coarse mesh plus r²SCAN's change to a fine one, and they aren't shifted to the measured gap. As a check of the size, r²SCAN's lowest structures were relaxed again in the large cell. There is no spin–orbit coupling, dispersion term or vibrational energy. Each run's spin is collinear and fixed. Open shells with no net spin were tried only on dangling bonds in a covalent crystal, or where some moments had turned over by themselves. Holes on separate anions were mostly tried only with parallel spins, so their net spin is undecided.", "known_error": "Against 60 measured levels of pairs, most of them in Si and none a deep one in an oxide, this method's HSE06 missed by 0.09 eV on average and by at most 0.42, so close levels or spins may be in the wrong order, and 14 of the 60 came out metastable or at or beyond a band's edge. Against 18 measured binding energies HSE06 missed by 0.21 eV on average and by at most 0.74, nearly always binding too strongly. Other functionals' values weren't checked against measurements. Levels in wide-gap oxides and nitrides are probably less sure, since they move with the share of exact exchange. The large cell moved about 95% of r²SCAN's levels and bindings by 0.09 eV or less, though it tends to move a layered host's further. Searching 61 defects again, with three times the random moves, found a lower state in HSE06 for 5 of them, by 0.2 to 0.5 eV, and at 7 of 183 stable charges.", "definitions": "The two parts are nearest neighbours of their kinds of site, and an interstitial lies beside its partner or on an atom beside it. A binding energy is the separate parts' energy less the pair's, so it's positive where they attract. At a fixed charge the parts share it in the cheapest way that their counted states allow, which may leave a hole (h⁺) or an electron (e⁻) to the crystal. At a given Fermi level each has its own stable charge, and electrons come and go at that level. A neutral defect is the lowest of its neutral state and its charged ones with their carriers given to the crystal, at the band's edge or self-trapped. Each charge has the lowest sites, shape and spin that were found for it, so a level may join states on unlike sites. Levels are thermodynamic. Stable charges, structures and unlabelled values are HSE06's. A level at or just beyond an edge is of a localised state, and may lie inside the real gap, above all where HSE06's is too narrow. Another functional's values are for the same charges, from its own valence band, and may lie outside its own gap. They're left out where no such state was obtained in it, or its lowest isn't counted. A state isn't counted if a carrier has over 30% of its weight spread on the far half of the atoms, so shallow, hydrogen-like levels are missing, and such a donor or acceptor shows as charged across the gap. Nor is one in which the host breaks down at an extreme charge, by joining its anions with more holes than the parts bring or by further atoms leaving their sites, though most that have a milder charge's shape do count, as do most pairs with v_O at +2. Such states weren't searched in full. A state's energy is its cell's less the perfect cell's, with its electrons exchanged at the valence band's top and no reservoir for its atoms. Its nearest atoms are in Å from its middle. An atom's moment is the spin in its share of the cell, which can be a neighbour's dangling bond's. A small v is a vacancy.", "notes_with_values_in_HSE06_unless_they_name_another_method": ["Some of these results are doubtful; see the notes after them."], "band_gap_eV": {"HSE06": 5.21, "PBE0": 5.97, "r2SCAN": 4.16}, "binding_energies": {"at_fixed_charge": [{"reaction": "F_O(+1) + Ga_Zr(+1) → F_O–Ga_Zr(+2)", "binding_eV": {"HSE06": 0.05, "PBE0": 0.06}}, {"reaction": "F_O(+1) + Ga_Zr(0) → F_O–Ga_Zr(+1)", "binding_eV": {"HSE06": 0.27, "PBE0": 0.28, "r2SCAN": 0.27, "r2SCAN_in_the_large_cell": 0.27}}, {"reaction": "F_O(+1) + Ga_Zr(-1) → F_O–Ga_Zr(0)", "binding_eV": {"HSE06": 0.56, "PBE0": 0.56, "r2SCAN": 0.52, "r2SCAN_in_the_large_cell": 0.51}}, {"reaction": "F_O(0) + Ga_Zr(-1) + e⁻ → F_O–Ga_Zr(-2)", "binding_eV": {"HSE06": 0.95}}], "by_fermi_level_in_HSE06": [{"fermi_level": "the host's own trapped hole's", "reaction": "F_O(+1) + Ga_Zr(+2) + e⁻ → F_O–Ga_Zr(+2)", "doubt": "Undecided, since in HSE06 it would move by -0.4 eV with the rearranged states that aren't counted.", "binding_eV": {"HSE06": -0.03}}, {"fermi_level": "mid-gap", "reaction": "F_O(+1) + Ga_Zr(-1) → F_O–Ga_Zr(0)", "binding_eV": {"HSE06": 0.56}}, {"fermi_level": "the conduction band's bottom", "reaction": "F_O(0) + Ga_Zr(-1) + e⁻ → F_O–Ga_Zr(-2)", "binding_eV": {"HSE06": 0.95}}], "between_neutral_defects_in_HSE06": {"binding_eV": {"HSE06": 4.84}, "with_their_carriers_in_the_crystal": []}, "further_apart_in_r2SCAN": {"charge": 0, "about": "Some pairings beyond nearest neighbours, on the nearest pair's kinds of site, each relaxed once at its spin, with no search. A negative energy means that it's bound more strongly.", "pairings": [{"sites_apart_Å": 3.61, "energy_above_the_nearest_pair_eV": {"r2SCAN": 0.37}}, {"sites_apart_Å": 3.75, "energy_above_the_nearest_pair_eV": {"r2SCAN": 0.41}}, {"sites_apart_Å": 3.96, "energy_above_the_nearest_pair_eV": {"r2SCAN": 0.37}}, {"sites_apart_Å": 4.31, "energy_above_the_nearest_pair_eV": {"r2SCAN": 0.34}}, {"sites_apart_Å": 4.57, "energy_above_the_nearest_pair_eV": {"r2SCAN": 0.37}}, {"sites_apart_Å": 4.81, "energy_above_the_nearest_pair_eV": {"r2SCAN": 0.37}}, {"sites_apart_Å": 4.91, "energy_above_the_nearest_pair_eV": {"r2SCAN": 0.35}}, {"sites_apart_Å": 5.02, "energy_above_the_nearest_pair_eV": {"r2SCAN": 0.37}}]}}, "stable_charges_in_HSE06": [2, 1, 0, -2], "charge_transition_levels": [{"transition": "(+2/+1)", "above_valence_band_eV": {"HSE06": 0.26, "PBE0": 0.64, "r2SCAN": -0.28}, "below_conduction_band_in_HSE06_eV": 4.95}, {"transition": "(+1/0)", "above_valence_band_eV": {"HSE06": 0.5, "PBE0": 0.89, "r2SCAN": -0.1, "r2SCAN_in_the_large_cell": -0.1}, "below_conduction_band_in_HSE06_eV": 4.71}, {"transition": "(0/-2)", "above_valence_band_eV": {"HSE06": 4.94, "PBE0": 5.33, "r2SCAN": 4.25, "r2SCAN_in_the_large_cell": 4.26}, "below_conduction_band_in_HSE06_eV": 0.26}], "levels_of_metastable_charges_between": [{"transition": "(0/-1)", "above_valence_band_eV": {"HSE06": 5.04, "r2SCAN": 4.28}, "below_conduction_band_in_HSE06_eV": 0.16}, {"transition": "(-1/-2)", "above_valence_band_eV": {"HSE06": 4.85, "r2SCAN": 4.22}, "below_conduction_band_in_HSE06_eV": 0.36}], "parts_alone": {"F_O": {"stable_charges_in_HSE06": [1, 0], "charge_transition_levels": [{"transition": "(+1/0)", "above_valence_band_eV": {"HSE06": 5.07, "PBE0": 5.48}, "below_conduction_band_in_HSE06_eV": 0.14}]}, "Ga_Zr": {"stable_charges_in_HSE06": [2, 1, 0, -1], "charge_transition_levels": [{"transition": "(+2/+1)", "above_valence_band_eV": {"HSE06": 0.26, "PBE0": 0.63}, "below_conduction_band_in_HSE06_eV": 4.95}, {"transition": "(+1/0)", "above_valence_band_eV": {"HSE06": 0.48, "PBE0": 0.86}, "below_conduction_band_in_HSE06_eV": 4.73}, {"transition": "(0/-1)", "above_valence_band_eV": {"HSE06": 0.78, "PBE0": 1.17, "r2SCAN": 0.15, "r2SCAN_in_the_large_cell": 0.14}, "below_conduction_band_in_HSE06_eV": 4.42}]}}, "states": [{"method": "HSE06", "charge": 2, "stable_for_fermi_levels_eV": [0.0, 0.26], "net_spin_μB": 2, "structure": "One Ga lies 0.36 Å from a 7-fold site of Zr, with 5 O at 1.88 to 2.14 Å and 1 F at 2.33 Å. One F lies on a 3-fold site of O, with 2 Zr at 2.12 to 2.14 Å, 1 Ga at 2.33 Å and 3 O at 2.50 to 2.66 Å. Those two atoms are 2.33 Å apart. Its largest moments, in μB, are 0.93 on O and 0.80 on O.", "energy_eV": {"HSE06": 165.934}, "of_which_Kumagai_Oba_correction_eV": 0.082, "nearest_atoms": ["Ga 0.45 0.52 0.94", "F -0.45 -0.52 -0.94", "O -1.26 1.28 0.70", "O 1.15 1.49 2.45", "O 1.50 1.79 -0.17", "O 1.73 -0.85 0.23", "Zr -2.17 0.70 -1.15", "O -0.60 -1.13 1.80", "Zr 0.89 -2.06 -1.58", "O 0.09 -1.30 -3.43", "O -0.85 -3.08 -1.86", "O -2.74 -0.83 -2.53", "O -0.86 2.10 -1.88", "O 1.75 -1.01 2.93", "O -3.15 -0.92 0.10"], "next_state_found": {"method": "HSE06", "higher_by_eV": {"HSE06": 0.21}, "net_spin_μB": 2, "structure": "One Ga lies 0.31 Å from a 7-fold site of Zr, with 5 O at 1.90 to 2.12 Å and 1 F at 2.40 Å. One F lies on a 3-fold site of O, with 2 Zr at 2.11 to 2.13 Å, 1 Ga at 2.40 Å and 3 O at 2.50 to 2.66 Å. Those two atoms are 2.40 Å apart. Its largest moments, in μB, are 0.90 on O and 0.78 on O."}}, {"method": "HSE06", "charge": 1, "stable_for_fermi_levels_eV": [0.26, 0.5], "net_spin_μB": 1, "structure": "One Ga lies 0.31 Å from a 7-fold site of Zr, with 5 O at 1.90 to 2.12 Å and 1 F at 2.40 Å. One F lies on a 3-fold site of O, with 2 Zr at 2.10 to 2.12 Å, 1 Ga at 2.40 Å and 3 O at 2.49 to 2.65 Å. Those two atoms are 2.40 Å apart. Its largest moments, in μB, are 0.90 on O.", "energy_eV": {"HSE06": 166.196}, "of_which_Kumagai_Oba_correction_eV": -0.029, "nearest_atoms": ["Ga 0.47 0.51 0.98", "F -0.47 -0.51 -0.98", "O -1.25 1.29 0.69", "O 1.12 1.60 2.42", "O 1.73 -0.81 0.15", "O 1.50 1.81 -0.18", "Zr -2.16 0.72 -1.16", "O -0.69 -1.11 1.72", "Zr 0.90 -2.02 -1.59", "O 0.10 -1.28 -3.45", "O 1.64 -0.98 2.89", "O -0.85 -3.06 -1.87", "O -2.75 -0.81 -2.54", "O -0.86 2.12 -1.89", "O -3.17 -0.90 0.09"], "next_state_found": {"method": "HSE06", "higher_by_eV": {"HSE06": 0.05}, "net_spin_μB": 1, "structure": "One F lies on a 3-fold site of O, with 2 Zr at 2.15 to 2.28 Å, 1 Ga at 2.42 Å and 3 O at 2.57 to 2.74 Å. One Ga lies 0.42 Å from a 7-fold site of Zr, with 4 O at 1.86 to 1.96 Å and 1 F at 2.42 Å. Those two atoms are 2.42 Å apart. Its largest moments, in μB, are 0.68 on O and 0.26 on O."}}, {"method": "HSE06", "charge": 0, "stable_for_fermi_levels_eV": [0.5, 4.94], "net_spin_μB": 0, "structure": "One F lies on a 3-fold site of O, with 2 Zr at 2.16 to 2.25 Å, 1 Ga at 2.39 Å and 4 O at 2.56 to 2.78 Å. One Ga lies 0.43 Å from a 7-fold site of Zr, with 5 O at 1.90 to 2.05 Å and 1 F at 2.39 Å. Those two atoms are 2.39 Å apart.", "energy_eV": {"HSE06": 166.696}, "of_which_Kumagai_Oba_correction_eV": 0, "nearest_atoms": ["F -0.61 -0.89 0.51", "Ga 0.61 0.89 -0.51", "O -1.11 1.70 -0.53", "O 1.69 2.20 -1.50", "O -0.20 -0.06 -2.08", "O 1.28 1.94 1.08", "O 2.07 -0.42 -1.10", "Zr -2.40 -2.07 0.21", "Zr 0.19 -1.61 2.49", "O -1.56 -2.70 2.06", "O 1.76 -0.63 1.61", "O -1.05 -0.11 3.15", "O -1.13 -3.49 -0.53", "O -3.01 -0.56 -1.18", "O -3.43 -0.48 1.44", "O 1.23 -3.17 1.20"], "next_state_found": {"method": "HSE06", "higher_by_eV": {"HSE06": 0.09}, "net_spin_μB": 0, "structure": "One Ga lies on a 7-fold site of Zr, with 6 O at 1.92 to 2.47 Å and 1 F at 2.42 Å. One F lies on a 3-fold site of O, with 2 Zr at 2.10 to 2.12 Å, 1 Ga at 2.42 Å and 4 O at 2.49 to 2.71 Å. Those two atoms are 2.42 Å apart."}}, {"method": "HSE06", "charge": -1, "stable_for_fermi_levels_eV": null, "net_spin_μB": 1, "structure": "One F lies on a 3-fold site of O, with 2 Zr at 2.09 to 2.21 Å, 1 Ga at 2.43 Å and 2 O at 2.49 to 2.70 Å. One Ga lies 0.39 Å from a 7-fold site of Zr, with 5 O at 1.92 to 2.49 Å and 1 F at 2.43 Å. Those two atoms are 2.43 Å apart. Its largest moments, in μB, are 0.48 on Ga.", "energy_eV": {"HSE06": 171.738}, "of_which_Kumagai_Oba_correction_eV": 0.179}, {"method": "HSE06", "charge": -2, "stable_for_fermi_levels_eV": [4.94, 5.21], "net_spin_μB": 0, "structure": "One F lies on a 3-fold site of O, with 2 Zr at 2.06 to 2.20 Å, 1 Ga at 2.36 Å and 1 O at 2.44 Å. One Ga lies on a 7-fold site of Zr, with 5 O at 2.08 to 2.64 Å and 1 F at 2.36 Å. Those two atoms are 2.36 Å apart.", "energy_eV": {"HSE06": 176.584}, "of_which_Kumagai_Oba_correction_eV": 0.508, "nearest_atoms": ["F -0.60 -0.94 0.40", "Ga 0.60 0.94 -0.40", "Zr -2.36 -1.95 0.08", "O -1.20 1.92 -0.74", "Zr 0.29 -1.46 2.34", "O -0.14 0.04 -2.41", "O 1.94 2.45 -1.65", "O 1.49 2.41 1.25", "O -1.50 -2.57 1.97", "O 2.48 -0.53 -1.53", "O -1.08 -3.38 -0.65", "O 1.91 -0.48 1.52", "O -0.95 0.05 2.99", "O 1.32 -3.01 1.06", "O -2.93 -0.42 -1.32", "O -3.34 -0.33 1.30"], "next_state_found": {"method": "HSE06", "higher_by_eV": {"HSE06": 0.12}, "net_spin_μB": 0, "structure": "One F lies on a 3-fold site of O, with 2 Zr at 2.14 Å, 1 Ga at 2.48 Å and 3 O at 2.61 to 2.77 Å. One Ga lies on a 7-fold site of Zr, with 6 O at 2.13 to 2.68 Å and 1 F at 2.48 Å. Those two atoms are 2.48 Å apart."}}, {"method": "HSE06", "charge": -3, "stable_for_fermi_levels_eV": null, "net_spin_μB": 1, "structure": "One Ga lies between the sites, with 3 O at 1.89 to 2.43 Å and 1 Zr at 2.82 Å. One F lies between the sites, with 2 Zr at 2.15 to 2.34 Å, 5 O at 2.49 to 2.76 Å and 1 Ga at 2.75 Å. A 7-fold site of Zr is empty, 1.27 Å from the Ga and 2.36 Å from the F. A 3-fold site of O is empty, 1.76 Å from the Ga and 1.47 Å from the F. The two empty sites are 2.05 Å apart. Those two atoms are 2.75 Å apart. Its largest moments, in μB, are 0.39 on Zr.", "energy_eV": {"HSE06": 182.015}, "of_which_Kumagai_Oba_correction_eV": 0.94}, {"method": "HSE06", "charge": -4, "stable_for_fermi_levels_eV": null, "net_spin_μB": 0, "structure": "One Ga lies between the sites, with 3 O at 1.91 to 2.19 Å and 1 Zr at 2.68 Å. One F lies 0.87 Å from a 3-fold site of O, with 2 Zr at 2.20 to 2.28 Å, 6 O at 2.47 to 2.84 Å and 1 Ga at 2.60 Å. A 7-fold site of Zr is empty, 1.55 Å from the Ga and 2.22 Å from the F. Those two atoms are 2.60 Å apart.", "energy_eV": {"HSE06": 187.692}, "of_which_Kumagai_Oba_correction_eV": 1.574}], "search": {"charges_tried": [-4, -3, -2, -1, 0, 1, 2], "r2SCAN_relaxations_in_the_small_cell": 423, "r2SCAN_relaxations_in_the_main_cell": 49, "HSE06_relaxations": 32}, "host_crystal": {"lattice": "relaxed in r²SCAN", "primitive_cell_Å": ["5.1540 0.0000 -0.0098", "0.0000 5.2256 0.0000", "-0.8618 0.0000 5.2606"], "atoms_Å": ["Zr 0.9036 0.2201 1.5249", "Zr 3.3885 5.0055 3.7259", "Zr 3.8195 2.8328 1.0956", "Zr 0.4727 2.3927 4.1552", "O -0.1904 3.8812 2.7459", "O 4.4826 1.3444 2.5049", "O 4.0516 1.2684 5.1352", "O 0.2405 3.9572 0.1156", "O 1.6574 0.8734 3.4432", "O 2.6348 4.3522 1.8076", "O 2.2039 3.4861 4.4379", "O 2.0883 1.7394 0.8129"], "static_permittivity_in_r2SCAN_xx_yy_zz": [22.5, 21.0, 16.8], "supercells": {"small": {"atoms": 72, "nearest_image_Å": 9.6}, "main": {"atoms": 144, "nearest_image_Å": 12.5, "matrix": [[-1, -2, -1], [1, -2, 1], [-2, 1, 1]], "k_point": [0.23, -0.23, 0.208]}, "large": {"atoms": 288, "nearest_image_Å": 16}}}, "notes_on_the_results": {"notes_with_values_in_HSE06_unless_they_name_another_method": ["F_O–Ga_Zr(+2) has a state in which atoms of the host have joined or left their sites to take the further holes, which isn't counted. It would lie under the less positive charges for a Fermi level below 0.91 eV. The state that is given lies 1.05 eV above it.", "Ga_Zr(+1) has a state in which atoms of the host have joined or left their sites to take the further holes, which isn't counted. It would lie under the less positive charges for a Fermi level below 1.09 eV. The state that is given lies 0.91 eV above it.", "Ga_Zr(+2) has a state in which atoms of the host have joined or left their sites to take the further holes, which isn't counted. It would lie under the less positive charges for a Fermi level below 0.99 eV. The state that is given lies 1.46 eV above it.", "In HSE06 the host traps a hole by itself, 0.17 eV from the band's edge, so a further one that a defect holds no more than 0.05 eV deeper isn't counted."]}, "run_times": ["search of many r²SCAN relaxations, four at a time, in the small cell, 10 runs (72 atoms): 500 to 1,573 s each on 16 vCPUs (AMD EPYC).", "r²SCAN relaxation, in the main cell, 58 runs: 39 to 339 s each on 8 vCPUs (AMD EPYC, Intel Xeon).", "HSE06 band edges, in the primitive cell (12 atoms): 15 s on 32 vCPUs (AMD EPYC).", "r²SCAN band edges, in the primitive cell, 2 runs (12 atoms): 4 to 33 s each on 32 vCPUs (AMD EPYC).", "HSE06 relaxation, in the main cell, 33 runs: 6 to 27 s each on one H100.", "r²SCAN relaxation, in the large cell, 5 runs: 4 to 20 s each on one H100.", "PBE0 relaxation, in the main cell, 5 runs: 6 to 10 s each on one H100.", "PBE0 band edges, in the primitive cell (12 atoms): 13 s on 32 vCPUs (AMD EPYC)."]}